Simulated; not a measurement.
{"formula": "CsTl(SH)2", "space_group": "I4/m", "property": "orbital make-up of the electronic states", "method": {"name": "r²SCAN+rVV10, with Löwdin's projections of the states", "program": "our DFT code", "known_error": "In our tests on 61 crystals, our DFT code and VASP agreed within 0.05 eV on a centre and 1 point on a share nine times in ten, but another choice of orbitals often changes a share by 10 to 60% of itself, and typically moves a centre by 0.1 eV, or by 0.3 for an early metal's d and 0.7 for a metal's p."}, "notes": ["Our DFT code projects the states on free atoms' orbitals, made orthogonal by Löwdin's method, and our own script averages over energy, so counts and shares are approximate.", "A shell's centre is the mean energy of the middle 80% of its filled states, over all its element's atoms, and its marks are the means around their 10% and 90% points. Its count includes its share of the bonds, so a formally empty shell has one too.", "Energies are from the valence-band top, and states are counted down to −12 eV, or −17 for Cs 5p, Tl 6s, Tl 6p and S 3p. A shell may have gaps between its marks, so its centre is a mean and needn't be a level. Weight in a distant band can pull a mark far out, and the centre too.", "The shares of the highest filled and the lowest empty state are means over any states that are degenerate with them. Those within 0.3 eV can differ, since a flatter band nearby can outweigh that state.", "The rest of the states lies in shells that aren't named, such as most elements' outer s, or in no orbital, as between the atoms. Most metals' empty p shells aren't projected on, so their neighbours' counts and shares take in part of that weight.", "The empty d shell of Cs isn't projected on, so the other atoms' shares take in part of that weight.", "These states are calculated without spin–orbit coupling, which would split Cs 5p and Tl 6p.", "The remaining notes are on the crystal's structure and ground state.", "The gap in r²SCAN+rVV10 is typically 20 to 30% too narrow, by our tests.", "With spin–orbit coupling a gap in r²SCAN+rVV10 is usually too narrow, so it needn't be nearer the real one than the gap without."], "structure": {"cell": {"a": 7.736, "c": 9.365}, "sites": [["Cs", "4d", 0, 0.5, 0.25], ["Tl", "4e", 0, 0, 0.1958], ["H", "8h", 0.2402, 0.3963, 0], ["S", "8h", 0.2212, 0.7528, 0]], "relaxed_in": "r²SCAN+rVV10", "starting_structure": "a calculated one, made by putting other elements into a structure from the Materials Project or the Crystallography Open Database and relaxing it with the learned potential PET-OMat"}, "values": {"filled_shells": {"Cs 5p": {"electrons_per_atom": 5.9, "centre_eV": -7.59, "lower_mark_eV": -7.8, "upper_mark_eV": -6.8}, "Tl 6s": {"electrons_per_atom": 1.9, "centre_eV": -4.14, "lower_mark_eV": -6.0, "upper_mark_eV": -1.0}, "Tl 6p": {"electrons_per_atom": 1.0, "centre_eV": null, "lower_mark_eV": null, "upper_mark_eV": -0.6}, "H 1s": {"electrons_per_atom": 0.5, "centre_eV": -4.4, "lower_mark_eV": -6.4, "upper_mark_eV": -3.1}, "S 3p": {"electrons_per_atom": 4.8, "centre_eV": -1.66, "lower_mark_eV": -4.9, "upper_mark_eV": -0.3}}, "shares_within_0.3_eV_of_the_valence_band_top_percent": {"S 3p": 80, "Tl 6s": 13, "Tl 6p": 4, "the rest": 2}, "shares_within_0.3_eV_of_the_conduction_band_bottom_percent": {"Tl 6p": 70, "S 3p": 6, "H 1s": 2, "the rest": 21}, "shares_of_the_highest_filled_state_percent": {"S 3p": 72, "Tl 6s": 26, "Tl 6p": 1, "the rest": 2}, "shares_of_the_lowest_empty_state_percent": {"Tl 6p": 72, "S 3p": 3, "H 1s": 2, "the rest": 23}}, "ground_state": {"method": "r²SCAN+rVV10", "program": "our DFT code", "energy_above_hull_meV_per_atom": 14, "magnetic_order": "none"}, "notes_on_the_results": {"notes": ["Part of Tl 6p lies far down, among the s bands, which pull its lower mark down to −11.5 eV, and can pull its centre too, which comes out at −3.17 eV, so neither is given as a value.", "The highest energy at which Cs 5p holds most of the states is −7.34 eV, and the next band begins 1.10 eV above that."]}, "run_times": {"this_property": ["Our DFT code, r²SCAN+rVV10 single point with density of states (12 atoms, 5×5×5 k-mesh, 10×10×10 k-mesh for the density of states): 14 s on 16 vCPUs (Intel Xeon)."]}}